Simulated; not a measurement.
{"formula": "MgMnRh2", "space_group": "Fm-3m", "property": "magnetic ground state among collinear orders", "method": {"name": "r²SCAN", "program": "dft", "known_error": "On metals of V to Ni other than oxides and halides in our tests, it told rightly whether a magnet has a net moment or is an antiferromagnet in 82 of 96, made strong magnets' net moments 14% too large on average, and gave moments to 13 of 22 that have no magnetic order. Its competing phases and elements may have used any of our builds. Put on one zero, their energies agreed within 0.13 meV per atom in nine of ten, but about one magnetic run in fifty ended in another state."}, "notes": ["The moments are spins alone, and a site's is that within a sphere whose radius is about 0.4 of its atom's shortest bond.", "Plain r²SCAN's moments in the antiferromagnetic metals that we tested were about right where the measured ones are large, but 1 to 2 μB too high where those are about 2 μB or less. Plain r²SCAN also gives moments, small or large, to many metals that have no magnetic order."], "caution": "Some of these results are doubtful; see the notes after them.", "structure": {"cell": {"a": 6.103}, "sites": [["Mg", "4a", 0, 0, 0], ["Mn", "4b", 0.5, 0.5, 0.5], ["Rh", "8c", 0.25, 0.25, 0.25]], "relaxed_in": "r²SCAN", "starting_structure": "a calculated one from the Open Quantum Materials Database"}, "values": {"magnetic_order": "antiferromagnetic", "kind_of_order_is_decided_in_this_method": true, "net_moment_μB_per_formula_unit": 0.0, "site_moments_μB": {"Mn": [3.84, -3.84], "Rh": [0.19, -0.19]}, "list_of_orders": [{"order": "the ground state's order (spins opposed in half of the Mn–Mn pairs at 4.32 Å and all at 6.11 Å)", "energy_meV_per_magnetic_atom": -142}, {"order": "spins opposed in 2/3 of the Mn–Mn pairs at 4.32 Å and 1/3 at 6.11 Å", "energy_meV_per_magnetic_atom": -60}, {"order": "spins opposed in 2/3 of the Mn–Mn pairs at 4.32 Å and none at 6.11 Å", "energy_meV_per_magnetic_atom": -4.6}, {"order": "parallel spins", "energy_meV_per_magnetic_atom": 0}]}, "ground_state": {"method": "r²SCAN", "program": "dft", "energy_above_hull_meV_per_atom": 0}, "notes_on_the_results": {"notes": ["By their coarse meshes of k-points, the list's energies can be several meV off.", "Spins are opposed in half of the Mn–Mn pairs at 4.32 Å and in all at 6.10 Å. The spins form alternating (111) layers, 3.5 Å apart.", "This is the lowest state found from four collinear starts. The list's distances and energies, per Mn, are from rougher runs with fewer k-points, on the structure relaxed from parallel spins. With the two compared states relaxed and with the full k-points, this state lies 147 meV per Mn below parallel spins."]}}